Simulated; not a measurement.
{"formula": "Pt7BiSb2", "space_group": "I4/mmm", "property": "Mössbauer parameters", "of": {"nucleus": "121Sb"}, "method": {"name": "r²SCAN", "program": "dft", "known_error": "In our tests its isomer shifts missed 16 measured ones by 0.5 mm/s on average, and its quadrupole couplings missed 83 measured ones of various elements, three of them Sb's, by 10% in the median."}, "notes": ["The parameters are for atoms at rest. Velocities are for the γ ray of 37.13 keV. The coupling is eQVzz, for the ground level's tabulated quadrupole moment Q of −543 mb (Stone, IAEA, INDC(NDS)-0833, 2021).", "The isomer shift is against InSb, from the density at the nucleus by a straight line that is fitted to the measured shifts of 16 sites. In our tests that line put InSb itself at +0.47 mm/s, and not at zero. How well it ranks similar crystals hasn't been tested.", "Spin–orbit coupling is left out, which can move the gradients at and beside Pt, Bi and Sb. In our tests it moved some heavy elements' by next to nothing, and Bi's in Bi₂Se₃ by over half."], "values": {"sites": {"Sb": {"isomer_shift_mm_per_s": 2.13, "quadrupole_coupling_mm_per_s": 1.79, "Vzz_1e21_V_per_m2": -4.08, "asymmetry": 0, "Vzz_axis": "along c"}}}, "structure": {"cell": {"a": 3.975, "c": 23.687}, "sites": [["Pt", "2a", 0, 0, 0], ["Pt", "4d", 0, 0.5, 0.25], ["Pt", "8g", 0, 0.5, 0.0956], ["Bi", "2b", 0, 0, 0.5], ["Sb", "4e", 0, 0, 0.1709]], "relaxed_in": "r²SCAN", "starting_structure": "a calculated one from the Alexandria database"}, "ground_state": {"method": "r²SCAN", "program": "dft", "energy_above_hull_meV_per_atom": 65, "magnetic_order": "none"}, "notes_on_the_results": {"notes": ["By Löwdin's projections, Sb's valence shell holds 1.60 s and 3.25 p electrons, of which the p orbital along the axis of Vzz holds 1.12 electrons, and the two across it 1.06 each on average. These counts move charge from anions to cations, so they compare only between sites with like neighbours, and to about 0.03 electron. In our tests an imbalance of under 0.2 electron followed the gradient poorly. In a few test crystals an s electron was worth about −19 mm/s of shift, and a p electron +1."]}, "run_times": {"this_property": ["r²SCAN single point with electric field gradients, 2 runs (10 atoms): 12 s (1,024 k-points) and 15 s (2,304 k-points) on 16 vCPUs (AMD EPYC).", "r²SCAN single point (10 atoms, 675 k-points): 27 s on 4 vCPUs (AMD EPYC).", "Together these used 9.0 vCPU-minutes."]}}